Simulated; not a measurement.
{"formula": "InPS4", "space_group": "P-1", "property": "band gap", "method": {"name": "HSE06, without phonons or spin–orbit coupling, but for the values that name the coupling", "program": "dft", "known_error": "In our tests on 150 semiconductors to which it gave 1 to 4 eV, HSE06 missed the measured gap by 0.3 eV on average, and was up to about 1 eV too narrow in ionic ones."}, "notes": ["HSE06's band edges were sought on its k-mesh, at points where the ground state's bands lie at or near their edges, and where its own levels pointed to a narrower gap. So a place that symmetry doesn't fix is usually taken from those bands, and is only rough.", "Coordinates of k are in the reciprocal axes of the conventional cell."], "caution": "The crystal's structure or ground state is in some doubt; see the notes after the results.", "values": {"band_gap_eV": 2.84, "gap_type": "indirect", "valence_top_at": "near k = (0.28, 0.01, 0.17)", "conduction_bottom_at": "near k = (−0.3, 0.19, 0.3)", "least_direct_gap_eV": 3.01, "least_direct_gap_at": "near k = (0.38, 0.15, 0.04)", "band_gap_with_spin_orbit_eV": 2.84}, "measured": ["Measured on InPS4 (I-4): band gap 3.44 eV."], "structure": {"cell": {"a": 6.25, "b": 6.579, "c": 6.873, "alpha": 89.97, "beta": 99.62, "gamma": 91}, "sites": [["In", "2i", 0.2243, 0.37, 0.3624], ["P", "2i", 0.2928, 0.7152, 0.7187], ["S", "2i", 0.0856, 0.7483, 0.9129], ["S", "2i", 0.1003, 0.7445, 0.4395], ["S", "2i", 0.4278, 0.4251, 0.7338], ["S", "2i", 0.4522, 0.0875, 0.2426]], "relaxed_in": "r²SCAN+rVV10", "starting_structure": "a calculated one from the Alexandria database"}, "ground_state": {"method": "r²SCAN+rVV10", "program": "dft", "energy_above_hull_meV_per_atom": 32, "band_gap_eV": 2.18, "magnetic_order": "none"}, "notes_on_the_results": {"notes": ["Spin–orbit coupling doesn't change the gap in r²SCAN on this structure, and so is taken not to change HSE06's.", "The remaining notes are on the crystal's structure and ground state.", "Another structure of this formula, a measured one (COD 2106498) in space group I-4, lies 31 meV per atom below the crystal."]}, "run_times": {"this_property": ["HSE06 single point with band energies (12 atoms, 36 k-points, bands at 11 k-points): 22 s on 16 vCPUs (AMD EPYC).", "r²SCAN single point (12 atoms, 36 k-points): 7 s on 4 vCPUs (AMD EPYC).", "r²SCAN single point (12 atoms, 144 k-points): 8 s on 16 vCPUs (AMD EPYC).", "r²SCAN single point with band energies, 3 runs (12 atoms, 36 k-points): from 6 s (bands at 62 k-points) to 9 s (bands at 148 k-points) on 16 vCPUs, summing to 23 s.", "r²SCAN+SOC single point with band energies (12 atoms, 36 k-points, with a search for the band edges over many further k-points): 11 s on 16 vCPUs (AMD EPYC).", "Together these used 18 vCPU-minutes.", "Of these, the runs added for a study of the band edges with spin–orbit coupling (methods run: r²SCAN, r²SCAN+SOC) used 12 vCPU-minutes.", "A calculation may also rest on runs that weren't added for it."]}}